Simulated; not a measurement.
{"formula": "SrPt2SnSb", "space_group": "P2_1/m", "property": "plasma frequency and Fermi velocity", "method": {"name": "r²SCAN", "program": "The DFT code and BoltzTraP2 26.3.1", "known_error": "In our tests on 28 metals, its plasma frequencies missed the measured ones by 13% in the median and were mostly too high, most of all in the magnets Fe and FeSn, at 1.7 and 2.6 times the measured."}, "notes": ["BoltzTraP2 interpolated the bands from 1810 irreducible k-points. The sums over the Fermi surface are at 300 K, without spin–orbit coupling. The plasma frequency is Drude's, unscreened. All electrons are taken to have one mean free path λ, which isn't calculated. Correlations that make electrons heavier are left out."], "structure": {"cell": {"a": 4.896, "b": 4.732, "c": 10.126, "beta": 93.18}, "sites": [["Sr", "2e", 0.2406, 0.25, 0.2482], ["Pt", "2e", 0.2677, 0.25, 0.6219], ["Pt", "2e", 0.819, 0.25, 0.0024], ["Sn", "2e", 0.3043, 0.25, 0.888], ["Sb", "2e", 0.7542, 0.25, 0.5035]], "relaxed_in": "r²SCAN", "starting_structure": "a calculated one from the Open Quantum Materials Database"}, "values": {"plasma_frequency_eV": 3.99, "rms_fermi_velocity_1e5_m_per_s": 5.86, "resistivity_times_mean_free_path_1e-16_ohm_m2": 20.0, "lowest_plasma_frequency_eV": 2.39, "highest_plasma_frequency_eV": 4.78, "resistivity_times_mean_free_path_along_best_axis_1e-16_ohm_m2": 14.1, "resistivity_times_mean_free_path_along_worst_axis_1e-16_ohm_m2": 52.9}, "ground_state": {"method": "r²SCAN", "program": "dft", "energy_above_hull_meV_per_atom": 46, "magnetic_order": "none"}, "notes_on_the_results": {"notes": ["The plasma frequency is 4.78 eV along b, 4.39 along a and 2.39 normal to the ab plane, with a root mean square of 3.99. On their own k-mesh, these sums have 0.42 states per eV and atom at the Fermi level.", "The resistivity times λ is 14.1 × 10⁻¹⁶ Ω m² along b, 16.7 along a and 52.9 normal to the ab plane, with a harmonic mean of 20.0."]}, "run_times": {"this_property": ["r²SCAN single point with band energies, 8 runs (10 atoms, 196 k-points): from 7 s (bands at 253 k-points) to 24 s (bands at 905 k-points) on 16 vCPUs (AMD EPYC), summing to 2.3 min.", "BoltzTraP2, band interpolation and Boltzmann transport, 4 runs (10 atoms, 6 bands): from 4 s (95 irreducible k-points) to 16 s (1,810 irreducible k-points) on 4 vCPUs (AMD EPYC), summing to 30 s.", "Together these used 39 vCPU-minutes."]}}